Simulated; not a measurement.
{"formula": "SrAuInGa2", "space_group": "Imm2", "property": "orbital make-up of the electronic states", "method": {"name": "r²SCAN, with Löwdin's projections of the states", "program": "our DFT code", "known_error": "In our tests on 61 crystals, our DFT code and VASP agreed within 0.05 eV on a centre and 1 point on a share nine times in ten, but another choice of orbitals often changes a share by 10 to 60% of itself, and typically moves a centre by 0.1 eV, or by 0.3 for an early metal's d and 0.7 for a metal's p."}, "notes": ["Our DFT code projects the states on free atoms' orbitals, made orthogonal by Löwdin's method, and our own script averages over energy, so counts and shares are approximate.", "A shell's centre is the mean energy of the middle 80% of its filled states, over all its element's atoms, and its marks are the means around their 10% and 90% points. Its count includes its share of the bonds, so a formally empty shell has one too.", "Energies are from the Fermi level, and states are counted down to −12 eV, or −17 for In 5s, In 5p, Ga 4s and Ga 4p. A shell may have gaps between its marks, so its centre is a mean and needn't be a level. Weight in a distant band can pull a mark far out, and the centre too.", "Densities of states are of both spins, and are converged to about 5%, except beside narrow peaks and in dips. Those at the Fermi level are averaged over about 0.1 eV, so beside a steep edge they take in its tail.", "The rest of the states lies in shells that aren't named, such as most elements' outer s, or in no orbital, as between the atoms. Most metals' empty p shells aren't projected on, so their neighbours' counts and shares take in part of that weight.", "The empty d shell of Sr is projected on for the shares, and not for the counts.", "The d shell of Sr is wide enough to take in part of the neighbours' states, so its weight at the Fermi level can be too high.", "These states are calculated without spin–orbit coupling, which would split Au 5d and In 5p."], "structure": {"cell": {"a": 4.431, "b": 4.436, "c": 11.586}, "sites": [["Sr", "2a", 0, 0, 0], ["Au", "2a", 0, 0, 0.3902], ["In", "2b", 0, 0.5, 0.7485], ["Ga", "2a", 0, 0, 0.6093], ["Ga", "2b", 0, 0.5, 0.2519]], "relaxed_in": "r²SCAN", "starting_structure": "a calculated one from the Alexandria database"}, "values": {"filled_shells": {"Au 5d": {"electrons_per_atom": 9.6, "centre_eV": -5.05, "lower_mark_eV": -6.0, "upper_mark_eV": -3.9}, "In 5s": {"electrons_per_atom": 1.1, "centre_eV": -5.75, "lower_mark_eV": -9.3, "upper_mark_eV": -1.5}, "In 5p": {"electrons_per_atom": 2.2, "centre_eV": -3.39, "lower_mark_eV": -8.0, "upper_mark_eV": -0.6}, "Ga 4s": {"electrons_per_atom": 1.2, "centre_eV": -6.18, "lower_mark_eV": -9.3, "upper_mark_eV": -1.8}, "Ga 4p": {"electrons_per_atom": 2.4, "centre_eV": -2.98, "lower_mark_eV": -7.3, "upper_mark_eV": -0.5}}, "states_at_the_fermi_level_per_eV_per_atom": 0.32, "mean_states_per_eV_per_atom_in_ranges_from_the_fermi_level": {"−1.5 to 0 eV": 0.43, "−0.3 to 0 eV": 0.34, "0 to 0.3 eV": 0.33, "0 to 1.5 eV": 0.28}, "shares_at_the_fermi_level_percent": {"Ga 4p": 39, "Sr 4d": 19, "In 5p": 18, "Ga 4s": 7, "Au 5d": 5, "In 5s": 4, "the rest": 8}, "states_at_the_fermi_level_per_eV_per_atom_of_its_element": {"Sr 4d": 0.31, "Au 5d": 0.078, "In 5s": 0.071, "In 5p": 0.29, "Ga 4s": 0.056, "Ga 4p": 0.32}}, "ground_state": {"method": "r²SCAN", "program": "our DFT code", "energy_above_hull_meV_per_atom": 15, "magnetic_order": "none"}, "notes_on_the_results": {"notes": ["Within 1.5 eV of the Fermi level the density of states, per eV and atom and averaged over about 0.1 eV, is highest (0.57) at −1.15 eV. It stays above half of that from −2.98 to +0.53 eV, which reaches beyond those 1.5 eV. Within 1.5 eV of the Fermi level it is lowest (0.18) at the upper end of that range."]}, "run_times": {"this_property": ["Our DFT code, r²SCAN single point with density of states, 2 runs (5 atoms, 9×9×9 k-mesh, 16×16×16 k-mesh for the density of states): 21 to 30 s each on 16 vCPUs (AMD EPYC).", "Of these, the runs added for the analysis of the shells (methods run: r²SCAN) used 5.6 vCPU-minutes.", "Of these, the runs added for the analysis of the Fermi level (methods run: r²SCAN) used 8.0 vCPU-minutes.", "A calculation may also rest on runs that weren't added for it."]}}